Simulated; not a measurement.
{"formula": "K3Y3PuS8", "space_group": "R-3m", "property": "relaxed structure and formation energy", "method": {"name": "r²SCAN+rVV10", "program": "dft", "known_error": "On compounds of Pa to Cm in our tests, with or without rVV10, it missed over 50 measured formation enthalpies by 0.07 to 0.08 eV per atom and 147 volumes by 2.2% on average."}, "notes": ["A learned potential took the relaxation's first steps, and DFT finished it. No distortion of lower symmetry was looked for, except any that an order of spins or orbitals brings, so the crystal may be unstable against one.", "The values with spin–orbit coupling rest on a further run, with no atom moved and the spins started along c. All the others leave it out. With Pa to Cm we haven't tested the coupling's effect on the formation energy against measurement, and it can differ much between functionals and between programs.", "The hull is built from a list of measured and predicted phases of these elements, in the same method. Most of those were relaxed by a learned potential and then loosely by DFT, which in a few left the potential's cell as it was.", "In our tests the cohesive energies of 22 transition metals missed by 0.4 eV per atom on average, and a compound carries its elements' errors in proportion.", "In our tests the cohesive energies of Th to Cm missed by up to 1 eV per atom.", "The density takes Pu's mass number as 244.", "A label such as S1 counts that element's sites, in the structure's order.", "The formation energy is relative to bcc K, hcp Y (ferromagnetic in r²SCAN+rVV10, unlike the real metal; the moments lower that metal by about 40 meV per Y atom), distorted δ-Pu (not its usual form, antiferromagnetic in r²SCAN+rVV10, unlike the real metal) and orthorhombic S₈.", "Our list of phases has no other structure of this formula, so none was compared.", "A partly filled 5f shell has several states in r²SCAN, and a calculation can end in one that is up to 0.1 eV per atom above the lowest, with another gap and another ranking of the magnetic orders.", "The moments on plutonium are the spins alone, without the orbital moment, which opposes the spin and is usually as large or larger. The real moments on plutonium, and their order, may be quite different, or they may vanish.", "Plutonium has no stable isotope, so this crystal is radioactive.", "With spin–orbit coupling a gap in r²SCAN+rVV10 is usually too narrow, so it needn't be nearer the real one than the gap without.", "r²SCAN+rVV10 can choose the wrong magnetic order, or give one to a crystal that really has none."], "caution": "Some of these results are doubtful; see the notes after them.", "values": {"formation_energy_eV_per_atom": -2.108, "energy_above_hull_meV_per_atom": 24, "cohesive_energy_eV_per_atom": 5.05, "band_gap_eV": 0.85, "gap_is_direct": false, "least_direct_gap_eV": 0.98, "density_g_per_cm3": 3.6, "volume_Å3_per_atom": 27.19, "magnetic_order": "ferromagnetic", "kind_of_order_is_decided_in_this_method": false, "net_moment_μB_per_formula_unit": 4.0, "formation_energy_with_spin_orbit_eV_per_atom": -2.115, "band_gap_with_spin_orbit_eV": 0.65, "dimensions_of_bonding": 3, "is_polar": false, "nearest_neighbours_Å": {"Pu–S": 2.7, "Y–S": 2.75, "K–S": 3.18}, "neighbours": {"K": "6 S (2 at 3.18 and 4 at 3.19 Å) [KS₆ octahedron, angles 76 to 104°]", "Y": "6 S at 2.75 Å [YS₆ octahedron, angles 85 to 95°]", "Pu": "6 S at 2.70 Å [PuS₆ octahedron, angles 86 to 94°]", "S1": "3 Y at 2.75 Å and 3 K at 3.18 Å", "S2": "1 Pu at 2.70 Å, 2 Y at 2.75 Å and 2 K at 3.19 Å"}, "lowest_mixture_of_other_formulas": [{"formula": "KYS2", "space_group": "R-3m", "share_of_atoms": 0.8, "formation_energy_eV_per_atom": -2.206, "structure_is_from": "the Materials Project"}, {"formula": "Pu3S5", "space_group": "Pnma", "share_of_atoms": 0.107, "formation_energy_eV_per_atom": -2.043, "structure_is_by_analogy": true}, {"formula": "Pu2S5", "space_group": "P4_2/nmc", "share_of_atoms": 0.093, "formation_energy_eV_per_atom": -1.601, "structure_is_by_analogy": true}], "energy_above_that_mixture_meV_per_atom": 24}, "structure": {"cell": {"a": 8.009, "c": 22.028}, "sites": [["K", "9d", 0.5, 0, 0.5], ["Y", "9e", 0.5, 0, 0], ["Pu", "3a", 0, 0, 0], ["S", "6c", 0, 0, 0.2656], ["S", "18h", 0.1641, 0.8359, 0.0662]], "relaxed_in": "r²SCAN+rVV10", "before_relaxation": {"source": "a calculated one from the Alexandria database", "space_group": "R-3m", "cell": {"a": 8.058, "c": 22.436}, "sites": [["K", "9d", 0.5, 0, 0.5], ["Y", "9e", 0.5, 0, 0], ["Pu", "3a", 0, 0, 0], ["S", "6c", 0, 0, 0.2664], ["S", "18h", 0.1633, 0.8367, 0.065]]}}, "notes_on_the_results": {"notes": ["Through its 6 S, Y shares edges with 4 Y and 2 Pu. Through its 6 S, Pu shares edges with 6 Y. That count leaves out K.", "The magnetic order is undecided, since the lowest states are too close to rank with confidence.", "The gap depends on the order: in r²SCAN+rVV10 and on the same k-points, another state, with opposed spins and no net moment, has a gap that is 0.15 eV wider.", "The band gap is indirect, from Γ to the zone-boundary point k = (0, 0.5, 1). Both edges of the gap belong to the majority spin. The least direct gap within one spin lies at the zone-boundary point k = (0, 0.5, 1). r²SCAN puts the filled 5f levels of plutonium too high and the empty ones too low, so the real gap may be much wider than r²SCAN's. Here k is in the reciprocal axes of the conventional cell.", "A run with spin–orbit coupling can settle in several states, so it was started both afresh and from the saved density of a run without the coupling. The start from the density gives the values with the coupling, since it ended 40 meV per Pu atom below the fresh start, which had a gap of 0.94 eV. These starts can't rule out a still lower state. Each run that read the density was on the DFT code, and its time includes a repeat of the run that saved it."]}, "run_times": {"relaxation_and_ground_state": ["The learned potential PET-OMat, first guess at the structure, which DFT may not use (15 atoms): 8 s on 4 vCPUs (Intel Xeon).", "r²SCAN+rVV10 single point, 3 runs (15 atoms, spin-polarised): from 1.9 min (3×3×3 k-mesh, light settings) to 4.5 min (25 k-points) on 4 vCPUs (Intel Xeon), summing to 8.7 min.", "r²SCAN+rVV10 single point, 10 runs (spin-polarised): from 23 s (15 atoms, 100 k-points) to 5.3 min (30 atoms, 64 k-points) on 16 vCPUs, summing to 15 min.", "r²SCAN+rVV10 relaxation, 2 runs (spin-polarised): 2.8 min (30 atoms, 15 k-points, 5 steps) and 3.0 min (15 atoms, 4×4×4 k-mesh, 7 steps) on 16 vCPUs (Intel Xeon).", "r²SCAN+rVV10 single point with band energies, 4 runs (15 atoms, spin-polarised): from 1.8 min (105 k-points, bands at 17 k-points) to 2.9 min (3×3×3 k-mesh, bands at 13 k-points) on 16 vCPUs (Intel Xeon), summing to 8.9 min.", "r²SCAN+rVV10+SOC single point with band energies (15 atoms, 3×3×3 k-mesh, bands at 13 k-points): 1.8 min on 16 vCPUs (AMD EPYC).", "r²SCAN+rVV10+SOC single point with band energies, 2 runs (15 atoms, 3×3×3 k-mesh): 14 min (bands at 13 k-points) and 75 min (with a search for the band edges over many further k-points) on 4 vCPUs (Intel Xeon).", "Together these used 15 vCPU-hours."]}}